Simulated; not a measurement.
{"formula": "SrYSb", "space_group": "I4/mmm", "property": "Bader charges", "method": {"name": "r²SCAN+rVV10, with Bader's analysis of the density", "program": "our DFT code", "known_error": "In our tests on over 100 crystals, our DFT code's and VASP's mean charges of an element differed by 0.01 e in the median, and by about 0.3 e at most, in perchlorates, where our DFT code's match a calculation with all the electrons."}, "notes": ["A Bader charge is not an oxidation state: in a salt it's usually smaller, and in an alloy it also counts how the atoms share the space.", "Our own script averages the atoms' charges, and gives any maximum of the density on a bond between two like atoms of a non-metal or metalloid to those atoms.", "Electrons between the atoms, as in an electride, count as an atom's unless the density has a maximum there.", "The values leave out spin–orbit coupling.", "The remaining notes are on the crystal's structure and ground state.", "r²SCAN+rVV10 can give a metal moments that are too large, or that the real one lacks, and can choose the wrong order."], "caution": "The crystal's structure or ground state is in some doubt; see the notes after the results.", "structure": {"cell": {"a": 4.805, "c": 17.223}, "sites": [["Sr", "4e", 0, 0, 0.1748], ["Y", "4c", 0, 0.5, 0], ["Sb", "4e", 0, 0, 0.3724]], "relaxed_in": "r²SCAN+rVV10", "starting_structure": "a calculated one from the Alexandria database"}, "values": {"mean_charges_e": {"Sr": 1.33, "Y": 0.8, "Sb": -2.13}, "mean_basin_volumes_Å3": {"Sr": 22.5, "Y": 24.8, "Sb": 52.0}}, "ground_state": {"method": "r²SCAN+rVV10", "program": "our DFT code", "energy_above_hull_meV_per_atom": 29, "magnetic_order": "ferromagnetic", "kind_of_order_is_decided_in_this_method": false}, "notes_on_the_results": {"notes": ["The remaining notes are on the crystal's structure and ground state.", "The magnetic order is undecided, since the lowest states are too close to rank with confidence."]}, "run_times": {"this_property": ["Our DFT code, r²SCAN+rVV10 single point with Bader charges (6 atoms, 400 k-points, spin-polarised): 59 s on 4 vCPUs (AMD EPYC)."]}}